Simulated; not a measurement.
{"material": "I-43m Pd₁₆S₇(110) on P6₃/mmc Hf(10-11)", "family": "joints between two conductors", "design": {"substrate": "Hf", "film": "Pd16S7", "fit": 1}, "method": "One abrupt interface between two stoichiometric slabs in vacuum, at 0 K, with the film strained to the substrate. Indices are on the axes of each space group's standard setting. Each crystal was relaxed beforehand in r²SCAN+rVV10 in VASP. The learned potential PET-MAD ranked its faces and endings, and with D3 chose the arrangement, and but for magnetic metals and some other magnets set the film's thinning and inner displacements and each slab's far face, which DFT holds as they are. r²SCAN+rVV10 in our DFT code (PAW, 480 eV, dipole correction) relaxed up to 6 Å on each side of the interface, and the same atoms of each slab alone, for up to three pairs of endings. The values are those of the pair with the highest work of separation less the cost of its two cuts, which is the potential's less what the bare slabs gain in DFT.", "check_against_measurements": {"summary": "The works were compared with published values for 30 pairs. The 6 pairs of solid elements, whose values rest on estimated surface energies, were 0.27 J/m² off (root mean square), but the 24 of a metal on a carbide, nitride or boride, mostly measured as liquid drops and then raised by 28% (the median by which the solid metals' calculated surface energies exceed their liquids' measured surface tensions), were 1.3 J/m² too high on average, and their differences hardly beat predicting none (1.15 against 1.26 J/m²). The work functions of 41 faces, nearly all of elements, were 0.31 eV off, and 0.11 eV too low on average. Works between other compounds, and the distance, are unchecked. About a fifth of the library was added after this comparison: most of its magnets, ordered alloys and semimetals, every crystal of over 24 atoms, and those with Pr, Nd or a noble gas.", "properties": {"work of separation": {"bar": "missed, with an error in a change of 1.18 J/m², against a bar of 0.45 and 1.44 for predicting no change", "least_change_taken_as_resolved": "1.45 J/m²"}, "contact potential": {"bar": "missed, with an error in a change of 0.41 eV, against a bar of 0.30 and 0.82 for predicting no change", "least_change_taken_as_resolved": "0.45 eV"}}}, "warnings": ["Nothing tests how far the two crystals would react in time, or whether this interface could be grown. Other faces, endings or oxygen contents can give very different values."], "caution": "Some of these results are doubtful; see the notes after them.", "substrate": {"formula": "Hf", "space_group": "P6_3/mmc", "lattice_lengths_A": [3.183, 3.183, 5.022], "face": "(10-11)", "cells_in_the_ending": 1, "outer_planes_before_relaxing": "Hf, Hf at 0.4 Å, Hf at 2.4 Å, Hf at 2.8 Å", "bare_work_function_eV": 4.0}, "film": {"formula": "Pd16S7", "space_group": "I-43m", "lattice_lengths_A": [8.956, 8.956, 8.956], "face": "(110)", "cells_in_the_ending": 1, "outer_planes_before_relaxing": "Pd₃, PdS at 0.6 Å, Pd₂ at 1.1 Å, S₂ at 1.7 Å", "on_the_relaxed_bare_face": "each element's outermost atom lies at a depth of 0.0 Å for Pd and 0.2 Å for S", "note": "The lattice lengths are the unstrained crystal's, and the bare levels the strained film's.", "bare_work_function_eV": 4.99}, "fit": "2 cells of Pd₁₆S₇(110) on 6 of Hf(10-11), with [1-1-1] along [01-1-1], in 109.4 Å² and 152 atoms; the film is strained by +0.4% and −4.0% in the plane and +2.2% along its normal", "values": {"work_of_separation_J_per_m2": 4.73, "shortest_distance_across_A": 2.49, "contact_potential_eV": 0.98}, "standard_errors": {}, "definitions": {"work_of_separation_J_per_m2": "The energy to part the interface into two relaxed slabs, with the film still strained.", "shortest_distance_across_A": "The shortest distance between an atom of the substrate and one of the film.", "contact_potential_eV": "The film's work function less the substrate's, on the bare faces that join."}, "search": ["the learned potential PET-MAD, with D3's dispersion, relaxed 32 placings of 2 pairs of endings, and has a work of separation of 4.79 J/m² for this one", "Hf ends, before relaxing and in one cell of its face, in Hf, Hf at 0.4 Å, Hf at 2.4 Å, Hf at 2.8 Å", "Pd₁₆S₇ ends, before relaxing and in one cell of its face, in Pd₃, PdS at 0.6 Å, Pd₂ at 1.1 Å, S₂ at 1.7 Å"], "other_endings": ["in the same DFT with Pd₁₆S₇ ending in Pd₄S₃, Pd₃ at 1.5 Å, PdS at 2.1 Å, Pd₂ at 2.6 Å, which ranks 0.33 J/m² behind: contact potential +1.40 eV and work of separation 4.40 J/m², with a bare work function of 5.40 eV for Pd₁₆S₇ and S–Hf nearest across (its joined cell's furthest atom, of S, moved 0.63 Å; less sure, for a slab that may have changed form)"], "bonding": "shortest distance across 2.49 Å (S–Hf, the film's atom first); contacts within 1.17 times their covalent radii and 0.7 Å of both atoms' shortest: S–Hf 8.2 per nm² at 2.49–2.97 Å, Pd–Hf 34.7 per nm² at 2.57–3.15 Å", "structure": {"cell_A": [[-4.774, 5.729, 0.0], [-9.548, -11.457, 0.0], [0.0, 0.0, 36.0]], "symbols": "Hf Hf Hf Hf Hf Hf Hf Hf Hf Hf Hf Hf Hf Hf Hf Hf Hf Hf Hf Hf Hf Hf Hf Hf Hf Hf Hf Hf Hf Hf Hf Hf Hf Hf Hf Hf Hf Hf Hf Hf Hf Hf Hf Hf Hf Hf Hf Hf Hf Hf Hf Hf Hf Hf Hf Hf Hf Hf Hf Hf Pd Pd Pd Pd S S S Pd Pd Pd S Pd Pd Pd S S Pd Pd Pd S Pd Pd Pd Pd Pd Pd Pd S S S Pd Pd Pd S Pd Pd Pd S S Pd Pd Pd S Pd Pd Pd Pd Pd Pd Pd S S S Pd Pd Pd S Pd Pd Pd S S Pd Pd Pd S Pd Pd Pd Pd Pd Pd Pd S S S Pd Pd Pd S Pd Pd Pd S S Pd Pd Pd S Pd Pd Pd", "substrate_atoms": 60, "positions_from_the_learned_potential_A": [[-11.14, -4.57, 6.55], [-6.37, -7.15, 6.92], [-9.55, -3.3, 8.8], [-9.55, -0.21, 9.28], [-11.14, -1.99, 11.29], [-9.55, -4.64, 11.69], [-9.54, -0.73, 13.66], [-11.18, -3.36, 14.11], [-9.58, -5.28, 15.8], [-9.59, -2.06, 16.47], [-7.96, -4.57, 6.55], [-7.96, -1.42, 6.92], [-6.36, -3.3, 8.8], [-6.37, -0.21, 9.28], [-7.96, -1.99, 11.29], [-6.37, -4.64, 11.69], [-6.31, -0.63, 13.72], [-7.91, -3.31, 14.1], [-6.4, -5.24, 15.9], [-6.28, -2.05, 16.48], [-4.77, -4.57, 6.55], [-4.78, -1.42, 6.92], [-3.18, -3.3, 8.8], [-3.19, -0.21, 9.28], [-4.77, -1.99, 11.29], [-7.96, 1.09, 11.69], [-3.28, -0.68, 13.78], [-4.72, -3.33, 14.1], [-8.0, 0.52, 15.98], [-3.21, -2.09, 16.83], [-6.36, 1.16, 6.55], [-1.6, -1.42, 6.92], [-4.77, 2.43, 8.8], [-4.78, 5.52, 9.28], [-6.37, 3.73, 11.29], [-4.77, 1.09, 11.69], [-4.78, 5.03, 13.55], [-6.3, 2.5, 14.38], [-4.59, 0.69, 16.41], [-4.86, 3.83, 17.13], [-3.18, 1.16, 6.55], [-12.74, -7.15, 6.92], [-11.14, -9.03, 8.8], [-11.14, -5.93, 9.28], [-3.18, 3.73, 11.29], [-1.59, 1.09, 11.69], [-11.12, -6.49, 13.56], [-3.24, 2.45, 14.29], [-1.55, 0.36, 15.84], [-11.22, -8.23, 17.09], [-9.55, -10.3, 6.55], [-9.55, -7.15, 6.92], [-7.95, -9.03, 8.8], [-7.96, -5.93, 9.28], [-9.55, -7.72, 11.29], [-12.73, -4.64, 11.69], [-7.95, -6.5, 13.65], [-9.63, -9.09, 14.13], [-12.73, -5.41, 15.76], [-8.08, -7.83, 16.53], [-9.36, -0.69, 29.11], [-4.96, 2.86, 29.14], [-2.22, -0.53, 29.22], [-6.3, 0.45, 29.2], [-4.46, -0.83, 29.38], [-7.09, -3.42, 29.45], [-3.59, -4.29, 29.39], [-5.41, -4.08, 27.82], [-2.51, -2.97, 27.81], [-7.32, -1.8, 27.82], [-3.7, 2.16, 27.31], [-4.68, -1.52, 27.2], [-2.63, 0.25, 26.63], [-5.57, 0.95, 26.61], [-7.45, -0.25, 26.14], [-1.54, -1.66, 26.18], [-6.8, -3.39, 25.59], [-3.81, -4.11, 25.57], [-3.51, 2.7, 25.06], [-4.91, -2.19, 24.93], [-6.21, 2.58, 24.5], [-8.38, -1.5, 24.49], [-4.23, 0.13, 24.39], [-3.35, -2.18, 22.84], [-6.14, -1.62, 22.91], [-8.27, 0.83, 22.96], [-5.21, 4.56, 22.84], [-5.7, -5.28, 22.84], [-5.97, 0.96, 22.94], [-2.33, 0.06, 22.88], [-4.03, 0.08, 21.14], [-8.25, -1.3, 21.27], [-6.15, 2.44, 21.16], [-4.86, -2.12, 20.96], [-3.54, 2.68, 20.69], [-3.87, -4.06, 20.32], [-6.69, -3.26, 20.12], [-6.26, 3.83, 19.22], [-6.86, 0.23, 20.08], [-6.66, 1.54, 18.0], [-2.54, 0.05, 18.6], [-5.06, -1.12, 18.68], [-3.57, 2.11, 18.4], [-7.83, -0.99, 18.32], [-4.88, -3.98, 17.79], [-7.97, -3.86, 17.54], [-2.2, 2.18, 29.11], [-7.35, -5.74, 29.14], [-9.38, -3.4, 29.22], [-8.69, -8.14, 29.2], [-11.62, -3.69, 29.38], [-4.71, 5.18, 29.45], [-10.75, -7.16, 29.39], [-12.57, -6.95, 27.82], [-9.67, -5.84, 27.81], [-9.71, -10.39, 27.82], [-6.09, -6.44, 27.31], [-11.84, -4.39, 27.2], [-9.79, -2.62, 26.63], [-7.96, -7.64, 26.61], [-9.84, -8.85, 26.14], [-8.7, -4.53, 26.18], [-4.41, 5.2, 25.59], [-10.97, -6.97, 25.57], [-5.9, -5.9, 25.06], [-12.07, -5.06, 24.93], [-8.6, -6.01, 24.5], [-1.22, 1.36, 24.49], [-11.4, -2.73, 24.39], [-10.65, -5.14, 22.95], [-8.65, -10.25, 22.88], [-10.67, -7.87, 22.96], [-7.51, -3.98, 22.83], [-3.35, 3.32, 22.86], [-8.39, -7.7, 22.95], [-9.39, -2.71, 22.8], [-11.37, -2.79, 21.53], [-1.33, 1.33, 21.25], [-8.57, -6.08, 21.34], [-12.24, -5.02, 20.95], [-5.94, -5.93, 20.66], [-11.02, -6.89, 20.49], [-4.56, 5.19, 20.16], [-8.63, -4.44, 19.76], [-10.12, -8.78, 19.55], [-7.99, -8.03, 19.26], [-9.84, -2.57, 19.3], [-11.22, -3.96, 17.43], [-6.31, -6.58, 18.26], [-9.49, -10.25, 17.76], [-9.54, -6.1, 18.24], [-12.28, -6.24, 18.28]], "relaxed_positions_A": [[-11.14, -4.57, 6.55], [-6.37, -7.15, 6.92], [-9.55, -3.3, 8.8], [-9.55, -0.21, 9.28], [-11.14, -1.99, 11.29], [-9.55, -4.64, 11.69], [-9.54, -0.7, 13.65], [-11.18, -3.35, 14.12], [-9.59, -5.24, 15.8], [-9.58, -1.99, 16.49], [-7.96, -4.57, 6.55], [-7.96, -1.42, 6.92], [-6.36, -3.3, 8.8], [-6.37, -0.21, 9.28], [-7.96, -1.99, 11.29], [-6.37, -4.64, 11.69], [-6.31, -0.61, 13.69], [-7.93, -3.29, 14.11], [-6.4, -5.18, 15.89], [-6.3, -2.02, 16.47], [-4.77, -4.57, 6.55], [-4.78, -1.42, 6.92], [-3.18, -3.3, 8.8], [-3.19, -0.21, 9.28], [-4.77, -1.99, 11.29], [-7.96, 1.09, 11.69], [-3.27, -0.68, 13.74], [-4.74, -3.34, 14.11], [-7.99, 0.54, 15.96], [-3.19, -2.05, 16.75], [-6.36, 1.16, 6.55], [-1.6, -1.42, 6.92], [-4.77, 2.43, 8.8], [-4.78, 5.52, 9.28], [-6.37, 3.73, 11.29], [-4.77, 1.09, 11.69], [-4.77, 5.01, 13.6], [-6.31, 2.47, 14.32], [-4.64, 0.71, 16.38], [-4.87, 3.94, 17.23], [-3.18, 1.16, 6.55], [-12.74, -7.15, 6.92], [-11.14, -9.03, 8.8], [-11.14, -5.93, 9.28], [-3.18, 3.73, 11.29], [-1.59, 1.09, 11.69], [-11.14, -6.47, 13.58], [-3.23, 2.42, 14.23], [-1.57, 0.46, 15.83], [-11.26, -8.11, 17.12], [-9.55, -10.3, 6.55], [-9.55, -7.15, 6.92], [-7.95, -9.03, 8.8], [-7.96, -5.93, 9.28], [-9.55, -7.72, 11.29], [-12.73, -4.64, 11.69], [-7.93, -6.45, 13.64], [-9.58, -9.09, 14.13], [-12.73, -5.34, 15.78], [-8.11, -7.78, 16.51], [-9.32, -0.67, 29.11], [-4.92, 2.87, 29.14], [-2.18, -0.52, 29.22], [-6.25, 0.46, 29.2], [-4.41, -0.81, 29.38], [-7.05, -3.4, 29.45], [-3.55, -4.28, 29.4], [-5.36, -4.07, 27.83], [-2.47, -2.96, 27.82], [-7.28, -1.78, 27.82], [-3.66, 2.17, 27.32], [-4.64, -1.51, 27.21], [-2.59, 0.26, 26.63], [-5.53, 0.96, 26.62], [-7.41, -0.24, 26.14], [-1.5, -1.65, 26.18], [-6.75, -3.38, 25.59], [-3.77, -4.09, 25.58], [-3.47, 2.71, 25.07], [-4.87, -2.18, 24.93], [-6.17, 2.6, 24.5], [-8.34, -1.49, 24.49], [-4.19, 0.15, 24.4], [-3.33, -2.12, 22.82], [-6.07, -1.53, 22.93], [-8.2, 0.85, 22.96], [-5.18, 4.6, 22.84], [-5.65, -5.22, 22.87], [-5.9, 0.99, 22.95], [-2.3, 0.11, 22.86], [-3.95, 0.09, 21.08], [-8.26, -1.34, 21.32], [-6.15, 2.45, 21.18], [-4.89, -2.06, 20.95], [-3.54, 2.73, 20.64], [-3.92, -4.0, 20.3], [-6.68, -3.21, 20.05], [-6.34, 3.82, 19.23], [-6.93, 0.27, 20.14], [-6.67, 1.58, 18.0], [-2.48, 0.09, 18.57], [-4.96, -1.15, 18.61], [-3.58, 2.1, 18.36], [-7.78, -0.91, 18.31], [-4.85, -3.93, 17.74], [-8.01, -3.8, 17.54], [-2.15, 2.19, 29.11], [-7.31, -5.72, 29.14], [-9.34, -3.38, 29.22], [-8.64, -8.13, 29.2], [-11.57, -3.68, 29.38], [-4.66, 5.19, 29.45], [-10.71, -7.14, 29.4], [-12.52, -6.93, 27.83], [-9.63, -5.82, 27.82], [-9.67, -10.38, 27.82], [-6.05, -6.42, 27.32], [-11.8, -4.37, 27.21], [-9.75, -2.6, 26.63], [-7.91, -7.63, 26.62], [-9.79, -8.83, 26.14], [-8.66, -4.51, 26.18], [-4.37, 5.21, 25.59], [-10.93, -6.96, 25.58], [-5.86, -5.88, 25.07], [-12.03, -5.04, 24.93], [-8.56, -6.0, 24.5], [-1.18, 1.38, 24.49], [-11.35, -2.72, 24.4], [-10.58, -5.07, 22.96], [-8.56, -10.24, 22.82], [-10.64, -7.85, 22.97], [-7.49, -3.93, 22.84], [-3.32, 3.34, 22.84], [-8.37, -7.68, 22.94], [-9.41, -2.72, 22.86], [-11.39, -2.8, 21.5], [-1.31, 1.41, 21.26], [-8.51, -6.06, 21.34], [-12.34, -4.98, 20.78], [-5.9, -5.88, 20.71], [-10.99, -6.8, 20.55], [-4.66, 5.2, 20.11], [-8.66, -4.38, 19.81], [-10.16, -8.67, 19.54], [-7.98, -7.99, 19.23], [-9.82, -2.51, 19.32], [-11.21, -3.83, 17.4], [-6.28, -6.5, 18.29], [-9.48, -10.09, 17.68], [-9.54, -6.06, 18.24], [-12.28, -6.08, 18.35]], "largest_force_eV_per_A": 0.079}, "notes_on_the_results": {"warnings": ["The joined cell has rearranged, moving an atom of Pd in Pd₁₆S₇ by 2.7 Å, and another search could end elsewhere.", "The crystals have begun to react or mix, and the values include that. These atoms have lost at least half of their shortest bonds to their own crystal, and are bonded to the other: 1 S of Pd₁₆S₇ (from Pd to Hf) and 2 Pd of Pd₁₆S₇ (from S to Hf)."]}, "run_times": ["structure search with the learned potential PET-MAD and D3 (152 atoms): 542 s on 16 vCPUs (AMD EPYC).", "r²SCAN+rVV10 relaxation of a slab in our DFT code, 5 runs (60 to 152 atoms): 194 to 1,252 s each on 16 vCPUs (Intel Xeon).", "r²SCAN+rVV10 single point of a slab in our DFT code, 5 runs (60 to 152 atoms): 74 to 607 s each on 16 vCPUs (AMD EPYC, Intel Xeon)."]}